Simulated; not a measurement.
{"formula": "ScSnH", "space_group": "P-6m2", "property": "electric field gradients and quadrupole couplings", "method": {"name": "r²SCAN", "program": "dft", "known_error": "In our tests on 74 crystals, 83 quadrupole couplings of various elements lay typically 10% from the measured ones, and within 25% four times in five, though small ones can be far off."}, "notes": ["The gradients are for atoms at rest. Vzz is the tensor's principal value of largest size. A coupling is the size of eQVzz/h, for the isotope's tabulated quadrupole moment Q (Stone, IAEA, INDC(NDS)-0833, 2021).", "Spin–orbit coupling is left out, which can move the gradients at and beside Sn. In our tests it moved some heavy elements' by next to nothing, and Bi's in Bi₂Se₃ by over half.", "Our tests had no ²H."], "caution": "Some of these results are doubtful; see the notes after them.", "structure": {"cell": {"a": 3.395, "c": 4.894}, "sites": [["Sc", "1a", 0, 0, 0], ["Sn", "1d", "1/3", "2/3", 0.5], ["H", "1e", "2/3", "1/3", 0]], "relaxed_in": "r²SCAN", "starting_structure": "a calculated one from the Alexandria database"}, "values": {"sites": {"Sc": {"Vzz_1e21_V_per_m2": 3.72, "asymmetry": 0.0, "Vzz_axis": "along c", "isotope": "45Sc", "quadrupole_coupling_size_MHz": 19.8, "highest_NQR_line_MHz": 4.24}, "Sn": {"Vzz_1e21_V_per_m2": -32.0, "asymmetry": 0.0}, "H": {"Vzz_1e21_V_per_m2": -0.75, "asymmetry": 0.0, "isotope": "2H", "quadrupole_coupling_size_MHz": 0.052, "highest_NQR_line_MHz": 0.039}}}, "ground_state": {"method": "r²SCAN", "program": "dft", "energy_above_hull_meV_per_atom": 0, "magnetic_order": "none"}, "notes_on_the_results": {"notes": ["At Sn and H, a coarser mesh of k-points may change the gradient by up to a quarter, or by 0.04 × 10²¹ V/m² where it is small."]}, "run_times": {"this_property": ["r²SCAN single point with electric field gradients (3 atoms, 25,047 k-points): 20 s on 16 vCPUs (Intel Xeon).", "r²SCAN single point with electric field gradients (3 atoms, 9,792 k-points): 9 s on 4 vCPUs (AMD EPYC).", "Together these used 5.9 vCPU-minutes."]}}